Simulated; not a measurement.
{"formula": "NaOH", "space_group": "P2_1/m", "property": "vacancy", "of": {"defect": "Na vacancy", "charge": 0}, "method": {"name": "r²SCAN+rVV10 supercell, relaxed in a fixed cell", "program": "dft", "known_error": "In 25 pure metals the vacancy's energy was 0.3 eV from the measured one on average and up to 1.1 eV off, and five vacancies other than O's in compounds with a gap were 0.2 to 1.1 eV too low; no alloy or metallic compound was checked, and of magnetic compounds only two oxides, whose O vacancies were 0.3 and 0.9 eV too high."}, "notes": ["Only the neutral defect was calculated, though in a crystal with a gap a charged one may cost less.", "The remaining notes are on the crystal's structure and ground state.", "The gap in r²SCAN+rVV10 is typically 20 to 30% too narrow, by our tests."], "caution": "Some of these results are doubtful; see the notes after them.", "structure": {"cell": {"a": 3.328, "b": 3.47, "c": 5.14, "beta": 101.31}, "sites": [["Na", "2e", 0.1919, 0.25, 0.301], ["O", "2e", 0.2914, 0.25, 0.758], ["H", "2e", 0.5072, 0.25, 0.9131]], "relaxed_in": "r²SCAN+rVV10", "starting_structure": "a calculated one from the Materials Project"}, "values": {"formation_energy_with_its_atom_put_in_its_element_eV": null, "element_as": null, "change_of_net_moment_muB": null}, "ground_state": {"method": "r²SCAN+rVV10", "program": "dft", "energy_above_hull_meV_per_atom": 10, "magnetic_order": "none"}, "notes_on_the_results": {"notes": ["Another defect let the crystal relax to a form that is 4 meV per atom lower, so the crystal is unstable at 0 K, and these numbers are for the undistorted form.", "Its energy isn't settled. Of the 47 atoms over 5.0 Å away, it moves 2 by more than the 0.5 Å that is allowed. The largest such move is H's 0.65 Å, so the supercell may be too small for it, or the crystal unstable. In a supercell of 96 atoms that repeats every 10.3 Å, the calculation gave 3.80 eV for the vacancy, against bcc Na (space group Im-3m). That is after 0.03 eV was taken off, by an estimate, for electrons or holes that crowd the bands. The cell's net moment changed by 1.00 μB. A lone vacancy's energy in this crystal may be very different, so nothing here counts as a value. A learned potential (PET-OMat) finds the crystal itself ready to distort, which may be its own error, so DFT started from the undistorted crystal. Other minima weren't looked for, and one may be lower.", "The remaining notes are on the crystal's structure and ground state.", "The crystal lies 10 meV per atom above another structure of this formula, one from the Materials Project in space group Pbcm."]}, "run_times": {"this_property": ["The learned potential PET-OMat, relaxations of a supercell with a vacancy (95 atoms, 1 defect position): 2.9 min on 16 vCPUs (AMD EPYC).", "r²SCAN+rVV10 relaxation in a fixed cell, 3 runs (9 k-points): from 32 s (95 atoms, 10 steps) to 59 s (95 atoms, spin-polarised, 5 steps) on 16 vCPUs (AMD EPYC), summing to 2.1 min.", "r²SCAN+rVV10 single point, 3 runs (95 atoms, spin-polarised): from 23 s (9 k-points) to 64 s (18 k-points) on 16 vCPUs (AMD EPYC), summing to 1.9 min.", "r²SCAN+rVV10 single point, 2 runs (6 atoms): 6 s (144 k-points) and 6 s (288 k-points) on 4 vCPUs (AMD EPYC).", "Together these used 1.8 vCPU-hours.", "Its runs, timed or not, include those on the perfect crystal, but not any shared ones behind its element's energy."]}}